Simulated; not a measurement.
{"formula": "ScCoSi", "space_group": "Pnma", "property": "relaxed structure and formation energy", "method": {"name": "r²SCAN", "program": "dft", "known_error": "On magnetic metals in our tests, it missed measured formation enthalpies by 0.08 eV per atom and volumes by 2% on average."}, "notes": ["A learned potential took the relaxation's first steps, and DFT finished it. No distortion of lower symmetry was looked for, except any that an order of spins or orbitals brings, so the crystal may be unstable against one.", "The hull is built from a list of measured and predicted phases of these elements, in the same method. Most of those were relaxed by a learned potential and then loosely by DFT, which in a few left the potential's cell as it was.", "In our tests the cohesive energies of 22 transition metals missed by 0.4 eV per atom on average, and a compound carries its elements' errors in proportion.", "The states at the Fermi level are averaged over about 0.1 eV.", "The formation energy is relative to hcp Sc (ferromagnetic in r²SCAN, unlike the real metal; the moments lower it by about 40 meV per atom), ferromagnetic fcc Co (lower in r²SCAN than its usual form) and diamond Si.", "r²SCAN puts the magnetic metals Cr, Fe and Co too low in energy beside many of their compounds, so one that has been made can seem unstable, most of all where that element is among its competing phases. In our tests, the formation energies of CoSb, Co₂P, Zr₂Co, HfCo₂, FeGe, FeSi and Cr₃Si lay about 0.1 to 0.2 eV per atom above measured ones, but those of Pt's alloys with Cr or Fe (CrPt₃, FePt, FePt₃ and Fe₃Pt) lay about as far below."], "caution": "Some of these results are doubtful; see the notes after them.", "values": {"formation_energy_eV_per_atom": -0.785, "energy_above_hull_meV_per_atom": 0, "cohesive_energy_eV_per_atom": 5.26, "band_gap_eV": 0.0, "states_at_fermi_level_per_eV_per_atom": 0.33, "unenhanced_sommerfeld_coefficient_mJ_per_K2_per_mol_of_atoms": 0.78, "density_g_per_cm3": 5.04, "volume_Å3_per_atom": 14.51, "magnetic_order": "antiferromagnetic", "kind_of_order_is_decided_in_this_method": true, "net_moment_μB_per_formula_unit": 0.0, "dimensions_of_bonding": 3, "is_polar": false, "nearest_neighbours_Å": {"Co–Si": 2.32, "Sc–Co": 2.68}, "neighbours": {"Sc": "6 Co (4 at 2.68 to 2.78 and 2 at 3.19 Å), 6 Si at 2.76 to 3.08 Å and 4 Sc (2 at 3.30 and 2 at 3.32 Å)", "Co": "4 Si (1 at 2.32, 2 at 2.33 and 1 at 2.43 Å), 6 Sc (4 at 2.68 to 2.78 and 2 at 3.19 Å) and 2 Co at 2.90 Å", "Si": "4 Co (1 at 2.32, 2 at 2.33 and 1 at 2.43 Å) and 6 Sc at 2.76 to 3.08 Å"}, "shortest_distances_of_other_pairs_Å": {"Si–Si": 3.63}, "lowest_mixture_of_other_formulas": [{"formula": "Sc3Co2Si3", "space_group": "Cmcm", "share_of_atoms": 0.715, "formation_energy_eV_per_atom": -0.803, "structure_is_from": "the Materials Project"}, {"formula": "Sc6Co16Si7", "space_group": "Fm-3m", "share_of_atoms": 0.236, "formation_energy_eV_per_atom": -0.541, "structure_is_from": "the Materials Project"}, {"formula": "Sc2Co3Si", "space_group": "P6_3/mmc", "share_of_atoms": 0.049, "formation_energy_eV_per_atom": -0.515, "structure_is_from": "the Materials Project"}], "energy_above_that_mixture_meV_per_atom": -58}, "structure": {"cell": {"a": 6.444, "b": 3.979, "c": 6.789}, "sites": [["Sc", "4c", 0.0107, 0.25, 0.1958], ["Co", "4c", 0.349, 0.25, 0.9408], ["Si", "4c", 0.2048, 0.25, 0.6105]], "relaxed_in": "r²SCAN", "before_relaxation": {"source": "a calculated one from the Materials Project", "space_group": "Pnma", "cell": {"a": 6.429, "b": 3.974, "c": 6.782}, "sites": [["Sc", "4c", 0.0096, 0.25, 0.1953], ["Co", "4c", 0.35, 0.25, 0.9405], ["Si", "4c", 0.2051, 0.25, 0.6102]]}}, "notes_on_the_results": {"notes": ["Learned potentials relaxed some other structures of this formula and put them higher, and DFT didn't calculate them. The nearest is in space group P-62m, and is estimated to lie about 75 meV per atom higher.", "The relaxed crystal is itself among the listed phases, one from the Materials Project, and the Materials Project or the COD lists a sample in its space group.", "DFT often gives a metal weak moments that the real one lacks, so this one's may not be real."]}, "run_times": {"relaxation_and_ground_state": ["r²SCAN single point, 6 runs (12 atoms): from 8 s (180 k-points, light settings) to 1.9 min (180 k-points, spin-polarised, light settings) on 4 vCPUs (AMD EPYC), summing to 5.2 min.", "r²SCAN single point, 13 runs: from 11 s (12 atoms, 540 k-points) to 80 s (24 atoms, 280 k-points, spin-polarised) on 16 vCPUs, summing to 6.8 min.", "r²SCAN relaxation, 3 runs (spin-polarised): from 71 s (12 atoms, 224 k-points, 7 steps) to 4.3 min (24 atoms, 120 k-points, 6 steps) on 16 vCPUs (AMD EPYC), summing to 7.0 min.", "r²SCAN single point with band energies (24 atoms, 280 k-points, bands at 208 k-points, spin-polarised): 2.8 min on 16 vCPUs (AMD EPYC).", "Together these used 4.8 vCPU-hours."]}}